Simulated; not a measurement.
{"formula": "Ag2CdSiS4", "space_group": "I-42m", "property": "band gap under pressure", "method": {"name": "r²SCAN, from cells of slightly less and more volume with the shape and atoms relaxed, at 0 K", "program": "dft", "known_error": "In our tests of r²SCAN on nine mostly stiff crystals without moments, the gap's dE/d ln V was on average 1.0 eV from the measured one and its dE/dP 7 meV per GPa, though a soft crystal's error per GPa can be many times that."}, "notes": ["The remaining notes are on the crystal's structure and ground state.", "r²SCAN puts Cu's and Ag's filled d levels too high, so such a compound's gap is typically 0.6 to 1.1 eV too narrow, and can close."], "caution": "The crystal's structure or ground state is in some doubt; see the notes after the results.", "values": {"gap_slope_with_pressure_meV_per_GPa": 47.5, "gap_slope_with_log_volume_eV": -3.04, "least_direct_gap_slope_with_log_volume_eV": -2.63, "hydrostatic_bulk_modulus_GPa": 64.0}, "structure": {"cell": {"a": 5.548, "c": 11.576}, "sites": [["Ag", "4d", 0, 0.5, 0.25], ["Cd", "2a", 0, 0, 0], ["Si", "2b", 0, 0, 0.5], ["S", "8i", 0.2173, 0.2173, 0.3884]], "relaxed_in": "r²SCAN", "starting_structure": "a calculated one, made by putting other elements into a structure from the Materials Project or the Crystallography Open Database and relaxing it with the learned potential PET-OMat"}, "ground_state": {"method": "r²SCAN", "program": "dft", "energy_above_hull_meV_per_atom": 14, "band_gap_eV": 1.41, "magnetic_order": "none"}, "notes_on_the_results": {"notes": ["With 2% less and more volume (steps of 0.02 in ln V), and the shape and atoms relaxed, the pressure changes by +1.35 and −1.22 GPa, which is a bulk modulus of 64.0 GPa. Each 1% of volume changes a by 0.32% and c by 0.35%.", "The r²SCAN gap changes by +62 meV when squeezed and by −60 meV when stretched, so dE/d ln V is −3.04 eV and dE/dP is 47.5 meV per GPa.", "The least direct gap changes by +53 meV when squeezed and by −52 meV when stretched, so its dE/d ln V is −2.63 eV and its dE/dP is 41.1 meV per GPa.", "The remaining notes are on the crystal's structure and ground state.", "The crystal lies 14 meV per atom above another structure of this formula, one built by analogy with a form of Li₂CdSiS₄, in space group Pmn2_1."]}, "run_times": {"this_property": ["r²SCAN relaxation in a fixed cell, 5 runs (8 atoms, 200 k-points): from 12 s (2 steps) to 26 s (3 steps) on 4 vCPUs (AMD EPYC), summing to 87 s.", "r²SCAN single point with band energies, 3 runs (8 atoms, 75 k-points, bands at 41 k-points): 13 s each on 4 vCPUs (AMD EPYC), summing to 39 s.", "Together these used 8.4 vCPU-minutes."]}}